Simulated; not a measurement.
{"formula": "Sc5NiGa4", "space_group": "P4/mmm", "property": "relaxed structure and formation energy", "method": {"name": "r²SCAN", "program": "dft", "known_error": "On alloys and other crystals with few anions or none in our tests, it missed measured formation enthalpies by 0.05 eV per atom and volumes by 1.5% on average. Its competing phases and elements may have used any of our builds. Put on one zero, their energies agreed within 0.13 meV per atom in nine of ten, but about one magnetic run in fifty ended in another state."}, "notes": ["A learned potential took the relaxation's first steps, and DFT finished it. No distortion of lower symmetry was looked for, except any that an order of spins or orbitals brings, so the crystal may be unstable against one.", "The hull is built from a list of measured and predicted phases of these elements, in the same method. Most of those were relaxed by a learned potential and then loosely by DFT, which in a few left the potential's cell as it was.", "In our tests the cohesive energies of 22 transition metals missed by 0.4 eV per atom on average, and a compound carries its elements' errors in proportion.", "The states at the Fermi level are averaged over about 0.1 eV.", "A label such as Sc1 counts that element's sites, in the structure's order.", "The formation energy is relative to hcp Sc (ferromagnetic in r²SCAN, unlike the real metal; the moments lower that metal by about 40 meV per Sc atom), ferromagnetic fcc Ni and α-Ga.", "Our list of phases has no other structure of this formula, so none was compared."], "values": {"formation_energy_eV_per_atom": -0.608, "energy_above_hull_meV_per_atom": 59, "cohesive_energy_eV_per_atom": 4.22, "band_gap_eV": 0.0, "states_at_fermi_level_per_eV_per_atom": 0.43, "unenhanced_sommerfeld_coefficient_mJ_per_K2_per_mol_of_atoms": 1.01, "density_g_per_cm3": 5.18, "volume_Å3_per_atom": 18.02, "magnetic_order": "none", "dimensions_of_bonding": 3, "is_polar": false, "nearest_neighbours_Å": {"Sc–Ni": 2.76, "Sc–Ga": 2.88}, "neighbours": {"Sc1": "8 Ga at 2.89 Å and 6 Sc (4 at 3.27 and 2 at 3.47 Å)", "Sc2": "8 Ga at 2.89 Å and 6 Sc (4 at 3.27, 1 at 3.44 and 1 at 3.47 Å)", "Sc3": "4 Ni at 2.76 Å, 4 Ga at 2.88 Å and 6 Sc (1 at 3.00, 4 at 3.27 and 1 at 3.44 Å)", "Ni": "8 Sc at 2.76 Å and 2 Ga at 3.21 Å", "Ga1": "8 Sc at 2.89 Å and 4 Ga at 3.27 Å", "Ga2": "8 Sc (4 at 2.88 and 4 at 2.89 Å), 1 Ni at 3.21 Å and 4 Ga at 3.27 Å"}, "shortest_distances_of_other_pairs_Å": {"Ni–Ni": 3.27}, "lowest_mixture_of_other_formulas": [{"formula": "Sc11Ni4Ga9", "space_group": "Cmmm", "share_of_atoms": 0.6, "formation_energy_eV_per_atom": -0.674, "structure_is_from": "Alexandria"}, {"formula": "Sc3Ga2", "space_group": "I4/mcm", "share_of_atoms": 0.25, "formation_energy_eV_per_atom": -0.643, "structure_is_from": "the Materials Project"}, {"formula": "ScGa", "space_group": "Cmcm", "share_of_atoms": 0.15, "formation_energy_eV_per_atom": -0.683, "structure_is_from": "the Materials Project"}], "energy_above_that_mixture_meV_per_atom": 59}, "structure": {"cell": {"a": 3.272, "c": 16.827}, "sites": [["Sc", "1a", 0, 0, 0], ["Sc", "2g", 0, 0, 0.2065], ["Sc", "2g", 0, 0, 0.411], ["Ni", "1d", 0.5, 0.5, 0.5], ["Ga", "2h", 0.5, 0.5, 0.1032], ["Ga", "2h", 0.5, 0.5, 0.3092]], "relaxed_in": "r²SCAN", "before_relaxation": {"source": "a calculated one from the Alexandria database", "space_group": "P4/mmm", "cell": {"a": 3.268, "c": 17.21}, "sites": [["Sc", "1a", 0, 0, 0], ["Sc", "2g", 0, 0, 0.2071], ["Sc", "2g", 0, 0, 0.4119], ["Ni", "1d", 0.5, 0.5, 0.5], ["Ga", "2h", 0.5, 0.5, 0.1034], ["Ga", "2h", 0.5, 0.5, 0.3095]]}}, "notes_on_the_results": {"notes": ["The relaxed crystal is itself among the listed phases, one from Alexandria.", "No lower state came from starting with parallel or opposed spins."]}, "run_times": {"relaxation_and_ground_state": ["The learned potential PET-OMat, first guess at the structure, which DFT may not use (10 atoms): 8 s on 4 vCPUs (Intel Xeon).", "r²SCAN single point, 6 runs (10 atoms): from 13 s (256 k-points, light settings) to 24 s (256 k-points, spin-polarised, light settings) on 4 vCPUs (AMD EPYC), summing to 1.9 min.", "r²SCAN single point, 4 runs (20 atoms, 128 k-points, spin-polarised, light settings): 17 to 22 s each on 16 vCPUs (AMD EPYC), summing to 78 s.", "r²SCAN relaxation, 3 runs (10 atoms): from 11 s (256 k-points, 5 steps) to 35 s (196 k-points, spin-polarised, 11 steps) on 16 vCPUs (AMD EPYC), summing to 78 s.", "r²SCAN single point with band energies (10 atoms, 288 k-points, bands at 141 k-points): 9 s on 16 vCPUs (AMD EPYC).", "Together these used 52 vCPU-minutes."]}}